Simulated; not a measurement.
{"material": "amorphous Ba₀.₆Si₀.₄O₁.₄ on 4H-SiC", "family": "amorphous insulators on GaN and silicon carbide", "design": {"channel": "4H-SiC", "host": "Ba", "guest": "Si", "share": 0.4, "nitrogen": 0}, "what": "one periodic stack of amorphous Ba₀.₆Si₀.₄O₁.₄ and 4H-SiC(0001), with two interfaces", "formula": "Ba24C120H24O68Si136", "method": "Quenched from the melt with the learned potential PET-MAD, and partly relaxed in r²SCAN with the channel's inner planes held. The barriers use this stack's line-up, HSE06 edges for the channel, and dielectric-dependent PBE0 edges for the vibrating glass. The channel is two mirrored halves, whose backs are capped with hydrogen and face each other across a gap.", "check_against_measurements": {"summary": "Barriers for holes were compared with 18 photoemission values from three groups, mostly of simple oxides on GaN. A change of insulator within one group's values was 0.63 eV off, against 1.03 eV for predicting no change, but among the metal oxides alone it was hardly better than predicting no change. Barriers for electrons failed the same check (1.6 eV off, no better than no change), and oxynitrides, the interface's own dipole and the other properties are unchecked.", "properties": {"barrier for holes": {"bar": "missed, with an error in a change of 0.63 eV, where 0.5 was allowed and predicting no change gives 1.03", "least_change_taken_as_resolved": "0.65 eV"}}, "failed": {"barrier for electrons": "an error in a change of 1.63 eV, against a bar of 0.50 and 1.60 for predicting no change"}}, "known_limit": "Against 12 measured cases on GaN and SiC, ten of this method's conduction edges were within about 0.8 eV, as often high as low. MgO's was about 3 eV too low, and that of an oxide of Al and Ti 1.5 eV too high. So a change in the barrier for electrons between insulators was no better than predicting none.", "caveats": ["By our own rule, a cell is partly crystallised if its cations' strongest Bragg peak is over half a perfect crystal's. Glassy ones have 0.15 to 0.4 of it, and some lie between.", "The hybrid's gaps of these glasses can miss those of real films by about 2 eV either way. Silica's is 9.9 eV against a measured 8.9 (Afanas'ev and Stesmans, 2000), and MgO's barriers on GaN are 2.3 eV for holes and 0.1 for electrons, against a measured 1.2 and 2.8 (Supardan and colleagues, 2019)."], "quench_ps": 13.8, "partly_crystallised": false, "strongest_bragg_peak_of_the_cations": 0.356, "barriers_ev": {"electrons": 1.917, "holes": 1.222}, "r2scan_gap_at_one_k_point_ev": 2.558, "largest_force_left_ev_angstrom": 0.092, "structure_from_learned_potential": {"lattice_angstrom": [[9.228, 5.328, 0.0], [-9.228, 5.328, 0.0], [0.0, 0.0, 49.14]], "sites_fractional": [["Si", 0.004, 0.505, 0.558], ["Si", 0.1718, 0.8406, 0.5571], ["Si", 0.0006, 0.0014, 0.5558], ["Si", 0.1684, 0.3305, 0.5567], ["Si", 0.3296, 0.6673, 0.5602], ["Si", 0.3358, 0.1681, 0.5558], ["Si", 0.5046, 0.5022, 0.5577], ["Si", 0.6685, 0.8345, 0.5596], ["Si", 0.4987, 0.0005, 0.5583], ["Si", 0.6693, 0.3363, 0.5571], ["Si", 0.8322, 0.6664, 0.5567], ["Si", 0.8404, 0.1675, 0.5582], ["C", 0.1686, 0.6707, 0.5454], ["C", 0.3367, 0.0026, 0.5435], ["C", 0.1688, 0.1665, 0.5435], ["C", 0.3353, 0.5021, 0.547], ["C", 0.4982, 0.8325, 0.5468], ["C", 0.5024, 0.3354, 0.5444], ["C", 0.6676, 0.6683, 0.5446], ["C", 0.8335, 0.0008, 0.5445], ["C", 0.6702, 0.1673, 0.547], ["C", 0.8363, 0.5012, 0.5447], ["C", 0.0006, 0.8333, 0.5455], ["C", 0.003, 0.3366, 0.5452], ["Si", 0.1674, 0.6676, 0.5066], ["Si", 0.3339, 0.0001, 0.5058], ["Si", 0.1669, 0.1666, 0.5056], ["Si", 0.334, 0.501, 0.507], ["Si", 0.4991, 0.8327, 0.5073], ["Si", 0.5005, 0.334, 0.5061], ["Si", 0.6666, 0.6671, 0.5064], ["Si", 0.8328, 0.0, 0.5063], ["Si", 0.6673, 0.1665, 0.5069], ["Si", 0.8339, 0.5001, 0.5062], ["Si", 0.9998, 0.8331, 0.5063], ["Si", 0.0002, 0.3337, 0.5065], ["C", 0.1667, 0.5, 0.4937], ["C", 0.3333, 0.8333, 0.4937], ["C", 0.1667, 1.0, 0.4937], ["C", 0.3333, 0.3333, 0.4937], ["C", 0.5, 0.6667, 0.4937], ["C", 0.5, 0.1667, 0.4937], ["C", 0.6667, 0.5, 0.4937], ["C", 0.8333, 0.8333, 0.4937], ["C", 0.6667, 1.0, 0.4937], ["C", 0.8333, 0.3333, 0.4937], ["C", 0.0, 0.6667, 0.4937], ["C", 0.0, 0.1667, 0.4937], ["Si", 0.1667, 0.5, 0.4552], ["Si", 0.3333, 0.8333, 0.4552], ["Si", 0.1667, 1.0, 0.4552], ["Si", 0.3333, 0.3333, 0.4552], ["Si", 0.5, 0.6667, 0.4552], ["Si", 0.5, 0.1667, 0.4552], ["Si", 0.6667, 0.5, 0.4552], ["Si", 0.8333, 0.8333, 0.4552], ["Si", 0.6667, 1.0, 0.4552], ["Si", 0.8333, 0.3333, 0.4552], ["Si", 0.0, 0.6667, 0.4552], ["Si", 0.0, 0.1667, 0.4552], ["C", 0.1667, 0.6667, 0.4424], ["C", 0.3333, 0.0, 0.4424], ["C", 0.1667, 0.1667, 0.4424], ["C", 0.3333, 0.5, 0.4424], ["C", 0.5, 0.8333, 0.4424], ["C", 0.5, 0.3333, 0.4424], ["C", 0.6667, 0.6667, 0.4424], ["C", 0.8333, 0.0, 0.4424], ["C", 0.6667, 0.1667, 0.4424], ["C", 0.8333, 0.5, 0.4424], ["C", 0.0, 0.8333, 0.4424], ["C", 0.0, 0.3333, 0.4424], ["Si", 0.1667, 0.6667, 0.4039], ["Si", 0.3333, 0.0, 0.4039], ["Si", 0.1667, 0.1667, 0.4039], ["Si", 0.3333, 0.5, 0.4039], ["Si", 0.5, 0.8333, 0.4039], ["Si", 0.5, 0.3333, 0.4039], ["Si", 0.6667, 0.6667, 0.4039], ["Si", 0.8333, 0.0, 0.4039], ["Si", 0.6667, 0.1667, 0.4039], ["Si", 0.8333, 0.5, 0.4039], ["Si", 0.0, 0.8333, 0.4039], ["Si", 0.0, 0.3333, 0.4039], ["C", 1.0, 0.5, 0.3913], ["C", 0.1667, 0.8333, 0.3913], ["C", 0.0, 0.0, 0.3913], ["C", 0.1667, 0.3333, 0.3913], ["C", 0.3333, 0.6667, 0.3913], ["C", 0.3333, 0.1667, 0.3913], ["C", 0.5, 0.5, 0.3913], ["C", 0.6667, 0.8333, 0.3913], ["C", 0.5, 1.0, 0.3913], ["C", 0.6667, 0.3333, 0.3913], ["C", 0.8333, 0.6667, 0.3913], ["C", 0.8333, 0.1667, 0.3913], ["Si", 1.0, 0.5, 0.3527], ["Si", 0.1667, 0.8333, 0.3527], ["Si", 0.0, 0.0, 0.3527], ["Si", 0.1667, 0.3333, 0.3527], ["Si", 0.3333, 0.6667, 0.3527], ["Si", 0.3333, 0.1667, 0.3527], ["Si", 0.5, 0.5, 0.3527], ["Si", 0.6667, 0.8333, 0.3527], ["Si", 0.5, 1.0, 0.3527], ["Si", 0.6667, 0.3333, 0.3527], ["Si", 0.8333, 0.6667, 0.3527], ["Si", 0.8333, 0.1667, 0.3527], ["C", 0.1667, 0.6667, 0.3399], ["C", 0.3333, 0.0, 0.3399], ["C", 0.1667, 0.1667, 0.3399], ["C", 0.3333, 0.5, 0.3399], ["C", 0.5, 0.8333, 0.3399], ["C", 0.5, 0.3333, 0.3399], ["C", 0.6667, 0.6667, 0.3399], ["C", 0.8333, 0.0, 0.3399], ["C", 0.6667, 0.1667, 0.3399], ["C", 0.8333, 0.5, 0.3399], ["C", 0.0, 0.8333, 0.3399], ["C", 0.0, 0.3333, 0.3399], ["H", 0.1667, 0.6667, 0.3181], ["H", 0.3333, 0.0, 0.3181], ["H", 0.1667, 0.1667, 0.3181], ["H", 0.3333, 0.5, 0.3181], ["H", 0.5, 0.8333, 0.3181], ["H", 0.5, 0.3333, 0.3181], ["H", 0.6667, 0.6667, 0.3181], ["H", 0.8333, 0.0, 0.3181], ["H", 0.6667, 0.1667, 0.3181], ["H", 0.8333, 0.5, 0.3181], ["H", 0.0, 0.8333, 0.3181], ["H", 0.0, 0.3333, 0.3181], ["Si", 0.0009, 0.5035, 0.0002], ["Si", 0.1654, 0.8345, 0.0011], ["Si", 0.9977, 0.0015, 0.0004], ["Si", 0.1653, 0.3342, 0.9973], ["Si", 0.3281, 0.666, 0.9995], ["Si", 0.3337, 0.1676, 0.0013], ["Si", 0.4977, 0.5008, 0.9973], ["Si", 0.6681, 0.8358, 0.0015], ["Si", 0.4987, 0.0007, 0.0008], ["Si", 0.664, 0.3328, 0.0021], ["Si", 0.8324, 0.6683, 0.9963], ["Si", 0.833, 0.1679, 0.0009], ["C", 0.1656, 0.668, 0.0136], ["C", 0.3327, 0.0002, 0.0134], ["C", 0.166, 0.1675, 0.0119], ["C", 0.3315, 0.5012, 0.0114], ["C", 0.4974, 0.8327, 0.0118], ["C", 0.4985, 0.3357, 0.0131], ["C", 0.6662, 0.6668, 0.0115], ["C", 0.8336, 0.0024, 0.0141], ["C", 0.6659, 0.166, 0.0135], ["C", 0.8325, 0.5017, 0.0117], ["C", 0.998, 0.8342, 0.0118], ["C", 0.9994, 0.3353, 0.0119], ["Si", 0.1665, 0.6665, 0.0516], ["Si", 0.3331, 1.0, 0.0517], ["Si", 0.1666, 0.1671, 0.0509], ["Si", 0.333, 0.5002, 0.0504], ["Si", 0.4991, 0.8327, 0.0512], ["Si", 0.4996, 0.3344, 0.0514], ["Si", 0.6667, 0.6662, 0.0505], ["Si", 0.8337, 0.0004, 0.0519], ["Si", 0.6667, 0.1664, 0.0518], ["Si", 0.8333, 0.5009, 0.0508], ["Si", 0.999, 0.8332, 0.0508], ["Si", 0.0003, 0.334, 0.0509], ["C", 0.1667, 0.5, 0.0639], ["C", 0.3333, 0.8333, 0.0639], ["C", 0.1667, 1.0, 0.0639], ["C", 0.3333, 0.3333, 0.0639], ["C", 0.5, 0.6667, 0.0639], ["C", 0.5, 0.1667, 0.0639], ["C", 0.6667, 0.5, 0.0639], ["C", 0.8333, 0.8333, 0.0639], ["C", 0.6667, 1.0, 0.0639], ["C", 0.8333, 0.3333, 0.0639], ["C", 0.0, 0.6667, 0.0639], ["C", 0.0, 0.1667, 0.0639], ["Si", 0.1667, 0.5, 0.1025], ["Si", 0.3333, 0.8333, 0.1025], ["Si", 0.1667, 1.0, 0.1025], ["Si", 0.3333, 0.3333, 0.1025], ["Si", 0.5, 0.6667, 0.1025], ["Si", 0.5, 0.1667, 0.1025], ["Si", 0.6667, 0.5, 0.1025], ["Si", 0.8333, 0.8333, 0.1025], ["Si", 0.6667, 1.0, 0.1025], ["Si", 0.8333, 0.3333, 0.1025], ["Si", 0.0, 0.6667, 0.1025], ["Si", 0.0, 0.1667, 0.1025], ["C", 0.1667, 0.6667, 0.1153], ["C", 0.3333, 0.0, 0.1153], ["C", 0.1667, 0.1667, 0.1153], ["C", 0.3333, 0.5, 0.1153], ["C", 0.5, 0.8333, 0.1153], ["C", 0.5, 0.3333, 0.1153], ["C", 0.6667, 0.6667, 0.1153], ["C", 0.8333, 0.0, 0.1153], ["C", 0.6667, 0.1667, 0.1153], ["C", 0.8333, 0.5, 0.1153], ["C", 0.0, 0.8333, 0.1153], ["C", 0.0, 0.3333, 0.1153], ["Si", 0.1667, 0.6667, 0.1537], ["Si", 0.3333, 0.0, 0.1537], ["Si", 0.1667, 0.1667, 0.1537], ["Si", 0.3333, 0.5, 0.1537], ["Si", 0.5, 0.8333, 0.1537], ["Si", 0.5, 0.3333, 0.1537], ["Si", 0.6667, 0.6667, 0.1537], ["Si", 0.8333, 0.0, 0.1537], ["Si", 0.6667, 0.1667, 0.1537], ["Si", 0.8333, 0.5, 0.1537], ["Si", 0.0, 0.8333, 0.1537], ["Si", 0.0, 0.3333, 0.1537], ["C", 1.0, 0.5, 0.1664], ["C", 0.1667, 0.8333, 0.1664], ["C", 0.0, 0.0, 0.1664], ["C", 0.1667, 0.3333, 0.1664], ["C", 0.3333, 0.6667, 0.1664], ["C", 0.3333, 0.1667, 0.1664], ["C", 0.5, 0.5, 0.1664], ["C", 0.6667, 0.8333, 0.1664], ["C", 0.5, 1.0, 0.1664], ["C", 0.6667, 0.3333, 0.1664], ["C", 0.8333, 0.6667, 0.1664], ["C", 0.8333, 0.1667, 0.1664], ["Si", 1.0, 0.5, 0.205], ["Si", 0.1667, 0.8333, 0.205], ["Si", 0.0, 0.0, 0.205], ["Si", 0.1667, 0.3333, 0.205], ["Si", 0.3333, 0.6667, 0.205], ["Si", 0.3333, 0.1667, 0.205], ["Si", 0.5, 0.5, 0.205], ["Si", 0.6667, 0.8333, 0.205], ["Si", 0.5, 1.0, 0.205], ["Si", 0.6667, 0.3333, 0.205], ["Si", 0.8333, 0.6667, 0.205], ["Si", 0.8333, 0.1667, 0.205], ["C", 0.1667, 0.6667, 0.2178], ["C", 0.3333, 0.0, 0.2178], ["C", 0.1667, 0.1667, 0.2178], ["C", 0.3333, 0.5, 0.2178], ["C", 0.5, 0.8333, 0.2178], ["C", 0.5, 0.3333, 0.2178], ["C", 0.6667, 0.6667, 0.2178], ["C", 0.8333, 0.0, 0.2178], ["C", 0.6667, 0.1667, 0.2178], ["C", 0.8333, 0.5, 0.2178], ["C", 0.0, 0.8333, 0.2178], ["C", 0.0, 0.3333, 0.2178], ["H", 0.1667, 0.6667, 0.2396], ["H", 0.3333, 0.0, 0.2396], ["H", 0.1667, 0.1667, 0.2396], ["H", 0.3333, 0.5, 0.2396], ["H", 0.5, 0.8333, 0.2396], ["H", 0.5, 0.3333, 0.2396], ["H", 0.6667, 0.6667, 0.2396], ["H", 0.8333, 0.0, 0.2396], ["H", 0.6667, 0.1667, 0.2396], ["H", 0.8333, 0.5, 0.2396], ["H", 0.0, 0.8333, 0.2396], ["H", 0.0, 0.3333, 0.2396], ["O", 0.3539, 0.1623, 0.9676], ["O", 0.1418, 0.6922, 0.9215], ["Si", 0.1537, 0.2674, 0.793], ["Ba", 0.1176, 0.8752, 0.7306], ["Si", 0.0999, 0.6613, 0.6705], ["Si", 0.6728, 0.5032, 0.6037], ["O", 0.4426, 0.6076, 0.6731], ["O", 0.016, 0.5197, 0.5915], ["Ba", 0.7969, 0.4567, 0.9273], ["Ba", 0.5984, 0.8393, 0.7277], ["Si", 0.0143, 0.162, 0.6038], ["O", 0.9463, 0.5162, 0.6767], ["O", 0.3076, 0.6755, 0.9653], ["O", 0.4952, 0.8107, 0.8818], ["O", 0.5254, 0.4973, 0.5913], ["O", 0.7631, 0.3433, 0.8289], ["O", 0.8381, 0.6691, 0.9637], ["O", 0.3008, 0.6563, 0.5941], ["O", 0.12, 0.3289, 0.7646], ["Ba", 0.4692, 0.0956, 0.683], ["Ba", 0.2941, 0.285, 0.8511], ["O", 0.5555, 0.1551, 0.7818], ["O", 0.6745, 0.3593, 0.5906], ["Ba", 0.9032, 0.0759, 0.6819], ["Ba", 0.3063, 0.6096, 0.7794], ["Ba", 0.9768, 0.4029, 0.7251], ["O", 0.8719, 0.1721, 0.592], ["O", 0.4924, 0.4965, 0.9647], ["O", 0.4478, 0.8914, 0.7636], ["O", 0.8281, 0.149, 0.9671], ["O", 0.5086, 0.1868, 0.9237], ["O", 0.3669, 0.5936, 0.7255], ["Ba", 0.4691, 0.9439, 0.8187], ["Si", 0.8294, 0.0072, 0.9547], ["Ba", 0.5354, 0.6914, 0.9282], ["O", 0.1566, 0.3009, 0.5897], ["O", 0.6541, 0.1054, 0.7344], ["O", 0.6695, 0.7367, 0.773], ["Ba", 0.828, 0.3261, 0.6366], ["Ba", 0.9803, 0.8524, 0.9178], ["O", 0.4981, 0.0193, 0.967], ["O", 0.6855, 0.8642, 0.9681], ["O", 0.8693, 0.4391, 0.7731], ["O", 0.1915, 0.8709, 0.5904], ["O", 0.5311, 0.147, 0.8579], ["Si", 0.3361, 0.0164, 0.6042], ["Si", 0.703, 0.6037, 0.8688], ["O", 0.79, 0.3327, 0.8813], ["O", 0.1098, 0.3394, 0.8191], ["Ba", 0.5745, 0.8367, 0.6379], ["O", 0.36, 0.516, 0.8821], ["O", 0.191, 0.0795, 0.893], ["O", 0.7007, 0.0953, 0.6635], ["Si", 0.76, 0.6888, 0.7531], ["Si", 0.4473, 0.664, 0.8635], ["O", 0.231, 0.6562, 0.6871], ["Ba", 0.2919, 0.2993, 0.9274], ["O", 0.897, 0.7002, 0.7727], ["O", 0.6119, 0.4262, 0.86], ["O", 0.1316, 0.4412, 0.6315], ["Si", 0.1613, 0.6781, 0.9532], ["Si", 0.3075, 0.5558, 0.6941], ["Si", 0.1526, 0.574, 0.6141], ["O", 0.0533, 0.0931, 0.7955], ["Ba", 0.3253, 0.3517, 0.6452], ["O", 0.7868, 0.8403, 0.6626], ["O", 0.33, 0.3305, 0.7955], ["O", 0.3387, 0.1572, 0.5892], ["Si", 0.6751, 0.3091, 0.8573], ["Si", 0.5003, 0.1647, 0.9554], ["O", 0.0216, 0.5297, 0.9665], ["O", 0.6731, 0.8352, 0.5917], ["O", 0.6842, 0.4985, 0.6353], ["O", 0.8638, 0.6867, 0.8566], ["Ba", 0.3698, 0.3358, 0.7318], ["O", 0.6563, 0.525, 0.7421], ["O", 0.1596, 0.3264, 0.9651], ["O", 0.027, 0.1395, 0.6352], ["O", 0.3607, 0.6665, 0.8366], ["O", 0.9736, 0.0025, 0.9665], ["O", 0.3881, 0.0788, 0.736], ["O", 0.6034, 0.6667, 0.8545], ["Ba", 0.7002, 0.5844, 0.6859], ["O", 0.4765, 0.0059, 0.5918], ["O", 0.089, 0.6601, 0.8022], ["O", 0.0047, 0.0172, 0.5891], ["Ba", 0.617, 0.4074, 0.7934], ["O", 0.1883, 0.3827, 0.6931], ["Si", 0.9879, 0.6081, 0.7755], ["Ba", 0.3494, 0.9682, 0.8943], ["Ba", 0.8486, 0.8584, 0.8158], ["O", 0.4611, 0.3177, 0.6858], ["O", 0.8158, 0.6474, 0.5904], ["Ba", 0.8325, 0.197, 0.7915], ["O", 0.1354, 0.6821, 0.6364], ["O", 0.1686, 0.8228, 0.9675], ["O", 0.6444, 0.3062, 0.9686], ["O", 0.7202, 0.0005, 0.8282], ["O", 0.3262, 0.0297, 0.6357], ["O", 0.0978, 0.8058, 0.6796], ["O", 0.8337, 0.8015, 0.7279], ["Ba", 0.9859, 0.8467, 0.6328], ["Ba", 0.0424, 0.5204, 0.8453], ["O", 0.093, 0.6476, 0.7489], ["Si", 0.5102, 0.0615, 0.7536], ["Ba", 0.7456, 0.0592, 0.8763], ["O", 0.7062, 0.6185, 0.9018], ["O", 0.8172, 0.9807, 0.9229]]}, "structure_after_r2scan": {"lattice_angstrom": [[9.228, 5.328, 0.0], [-9.228, 5.328, 0.0], [0.0, 0.0, 49.14]], "sites_fractional": [["Si", 0.0028, 0.5028, 0.5579], ["Si", 0.1707, 0.8384, 0.5571], ["Si", 0.9998, 0.9996, 0.5559], ["Si", 0.1673, 0.3282, 0.557], ["Si", 0.3285, 0.6651, 0.5603], ["Si", 0.3349, 0.1662, 0.556], ["Si", 0.5039, 0.5004, 0.5578], ["Si", 0.6676, 0.8328, 0.5597], ["Si", 0.4979, 0.9987, 0.5584], ["Si", 0.6685, 0.3343, 0.5571], ["Si", 0.8312, 0.6643, 0.5569], ["Si", 0.8396, 0.1658, 0.5583], ["C", 0.1677, 0.669, 0.5454], ["C", 0.3359, 0.001, 0.5435], ["C", 0.1683, 0.1649, 0.5435], ["C", 0.3345, 0.5001, 0.5471], ["C", 0.4975, 0.831, 0.5469], ["C", 0.5014, 0.3336, 0.5444], ["C", 0.6669, 0.6668, 0.5446], ["C", 0.8329, 0.9993, 0.5445], ["C", 0.6695, 0.1657, 0.547], ["C", 0.8357, 0.4996, 0.5446], ["C", 0.9997, 0.8316, 0.5455], ["C", 0.0024, 0.3351, 0.5452], ["Si", 0.1673, 0.6673, 0.5067], ["Si", 0.3338, 0.9998, 0.5059], ["Si", 0.1669, 0.1664, 0.5058], ["Si", 0.3339, 0.5005, 0.5072], ["Si", 0.4989, 0.8324, 0.5075], ["Si", 0.5003, 0.3336, 0.5062], ["Si", 0.6665, 0.6668, 0.5066], ["Si", 0.8327, 0.9997, 0.5065], ["Si", 0.6673, 0.1661, 0.5071], ["Si", 0.8339, 0.4999, 0.5063], ["Si", 0.9996, 0.8327, 0.5065], ["Si", 0.0001, 0.3335, 0.5066], ["C", 0.1667, 0.5, 0.4937], ["C", 0.3333, 0.8333, 0.4937], ["C", 0.1667, 1.0, 0.4937], ["C", 0.3333, 0.3333, 0.4937], ["C", 0.5, 0.6667, 0.4937], ["C", 0.5, 0.1667, 0.4937], ["C", 0.6667, 0.5, 0.4937], ["C", 0.8333, 0.8333, 0.4937], ["C", 0.6667, 1.0, 0.4937], ["C", 0.8333, 0.3333, 0.4937], ["C", 0.0, 0.6667, 0.4937], ["C", 0.0, 0.1667, 0.4937], ["Si", 0.1667, 0.5, 0.4552], ["Si", 0.3333, 0.8333, 0.4552], ["Si", 0.1667, 1.0, 0.4552], ["Si", 0.3333, 0.3333, 0.4552], ["Si", 0.5, 0.6667, 0.4552], ["Si", 0.5, 0.1667, 0.4552], ["Si", 0.6667, 0.5, 0.4552], ["Si", 0.8333, 0.8333, 0.4552], ["Si", 0.6667, 1.0, 0.4552], ["Si", 0.8333, 0.3333, 0.4552], ["Si", 0.0, 0.6667, 0.4552], ["Si", 0.0, 0.1667, 0.4552], ["C", 0.1667, 0.6667, 0.4424], ["C", 0.3333, 0.0, 0.4424], ["C", 0.1667, 0.1667, 0.4424], ["C", 0.3333, 0.5, 0.4424], ["C", 0.5, 0.8333, 0.4424], ["C", 0.5, 0.3333, 0.4424], ["C", 0.6667, 0.6667, 0.4424], ["C", 0.8333, 0.0, 0.4424], ["C", 0.6667, 0.1667, 0.4424], ["C", 0.8333, 0.5, 0.4424], ["C", 0.0, 0.8333, 0.4424], ["C", 0.0, 0.3333, 0.4424], ["Si", 0.1667, 0.6667, 0.4039], ["Si", 0.3333, 0.0, 0.4039], ["Si", 0.1667, 0.1667, 0.4039], ["Si", 0.3333, 0.5, 0.4039], ["Si", 0.5, 0.8333, 0.4039], ["Si", 0.5, 0.3333, 0.4039], ["Si", 0.6667, 0.6667, 0.4039], ["Si", 0.8333, 0.0, 0.4039], ["Si", 0.6667, 0.1667, 0.4039], ["Si", 0.8333, 0.5, 0.4039], ["Si", 0.0, 0.8333, 0.4039], ["Si", 0.0, 0.3333, 0.4039], ["C", 1.0, 0.5, 0.3913], ["C", 0.1667, 0.8333, 0.3913], ["C", 0.0, 0.0, 0.3913], ["C", 0.1667, 0.3333, 0.3913], ["C", 0.3333, 0.6667, 0.3913], ["C", 0.3333, 0.1667, 0.3913], ["C", 0.5, 0.5, 0.3913], ["C", 0.6667, 0.8333, 0.3913], ["C", 0.5, 1.0, 0.3913], ["C", 0.6667, 0.3333, 0.3913], ["C", 0.8333, 0.6667, 0.3913], ["C", 0.8333, 0.1667, 0.3913], ["Si", 1.0, 0.5, 0.3527], ["Si", 0.1667, 0.8333, 0.3527], ["Si", 0.0, 0.0, 0.3527], ["Si", 0.1667, 0.3333, 0.3527], ["Si", 0.3333, 0.6667, 0.3527], ["Si", 0.3333, 0.1667, 0.3527], ["Si", 0.5, 0.5, 0.3527], ["Si", 0.6667, 0.8333, 0.3527], ["Si", 0.5, 1.0, 0.3527], ["Si", 0.6667, 0.3333, 0.3527], ["Si", 0.8333, 0.6667, 0.3527], ["Si", 0.8333, 0.1667, 0.3527], ["C", 0.1667, 0.6667, 0.3399], ["C", 0.3333, 0.0, 0.3399], ["C", 0.1667, 0.1667, 0.3399], ["C", 0.3333, 0.5, 0.3399], ["C", 0.5, 0.8333, 0.3399], ["C", 0.5, 0.3333, 0.3399], ["C", 0.6667, 0.6667, 0.3399], ["C", 0.8333, 0.0, 0.3399], ["C", 0.6667, 0.1667, 0.3399], ["C", 0.8333, 0.5, 0.3399], ["C", 0.0, 0.8333, 0.3399], ["C", 0.0, 0.3333, 0.3399], ["H", 0.1667, 0.6667, 0.3181], ["H", 0.3333, 0.0, 0.3181], ["H", 0.1667, 0.1667, 0.3181], ["H", 0.3333, 0.5, 0.3181], ["H", 0.5, 0.8333, 0.3181], ["H", 0.5, 0.3333, 0.3181], ["H", 0.6667, 0.6667, 0.3181], ["H", 0.8333, 0.0, 0.3181], ["H", 0.6667, 0.1667, 0.3181], ["H", 0.8333, 0.5, 0.3181], ["H", 0.0, 0.8333, 0.3181], ["H", 0.0, 0.3333, 0.3181], ["Si", 0.0006, 0.5022, 0.0003], ["Si", 0.1651, 0.8335, 0.0011], ["Si", 0.9976, 0.0007, 0.0006], ["Si", 0.165, 0.3335, 0.9974], ["Si", 0.3283, 0.6655, 0.9996], ["Si", 0.3336, 0.1669, 0.0013], ["Si", 0.497, 0.4997, 0.9975], ["Si", 0.6676, 0.835, 0.0015], ["Si", 0.4985, 0.0004, 0.0008], ["Si", 0.6638, 0.3321, 0.002], ["Si", 0.8316, 0.667, 0.9964], ["Si", 0.8325, 0.167, 0.0009], ["C", 0.1654, 0.6674, 0.0137], ["C", 0.332, 0.9993, 0.0134], ["C", 0.166, 0.1668, 0.0119], ["C", 0.3312, 0.5007, 0.0116], ["C", 0.4974, 0.8325, 0.0118], ["C", 0.4985, 0.335, 0.0132], ["C", 0.6656, 0.6663, 0.0115], ["C", 0.8332, 0.0016, 0.0141], ["C", 0.6659, 0.1656, 0.0135], ["C", 0.8322, 0.5006, 0.0117], ["C", 0.9979, 0.8336, 0.0119], ["C", 0.9989, 0.3344, 0.012], ["Si", 0.1665, 0.6663, 0.0516], ["Si", 0.3329, 0.9997, 0.0516], ["Si", 0.1667, 0.1668, 0.0508], ["Si", 0.3329, 0.5001, 0.0503], ["Si", 0.499, 0.8326, 0.0511], ["Si", 0.4995, 0.3343, 0.0513], ["Si", 0.6665, 0.666, 0.0504], ["Si", 0.8336, 0.0003, 0.0518], ["Si", 0.6667, 0.1663, 0.0516], ["Si", 0.8331, 0.5005, 0.0507], ["Si", 0.9991, 0.8331, 0.0507], ["Si", 0.0001, 0.3337, 0.0508], ["C", 0.1667, 0.5, 0.0639], ["C", 0.3333, 0.8333, 0.0639], ["C", 0.1667, 1.0, 0.0639], ["C", 0.3333, 0.3333, 0.0639], ["C", 0.5, 0.6667, 0.0639], ["C", 0.5, 0.1667, 0.0639], ["C", 0.6667, 0.5, 0.0639], ["C", 0.8333, 0.8333, 0.0639], ["C", 0.6667, 1.0, 0.0639], ["C", 0.8333, 0.3333, 0.0639], ["C", 0.0, 0.6667, 0.0639], ["C", 0.0, 0.1667, 0.0639], ["Si", 0.1667, 0.5, 0.1025], ["Si", 0.3333, 0.8333, 0.1025], ["Si", 0.1667, 1.0, 0.1025], ["Si", 0.3333, 0.3333, 0.1025], ["Si", 0.5, 0.6667, 0.1025], ["Si", 0.5, 0.1667, 0.1025], ["Si", 0.6667, 0.5, 0.1025], ["Si", 0.8333, 0.8333, 0.1025], ["Si", 0.6667, 1.0, 0.1025], ["Si", 0.8333, 0.3333, 0.1025], ["Si", 0.0, 0.6667, 0.1025], ["Si", 0.0, 0.1667, 0.1025], ["C", 0.1667, 0.6667, 0.1153], ["C", 0.3333, 0.0, 0.1153], ["C", 0.1667, 0.1667, 0.1153], ["C", 0.3333, 0.5, 0.1153], ["C", 0.5, 0.8333, 0.1153], ["C", 0.5, 0.3333, 0.1153], ["C", 0.6667, 0.6667, 0.1153], ["C", 0.8333, 0.0, 0.1153], ["C", 0.6667, 0.1667, 0.1153], ["C", 0.8333, 0.5, 0.1153], ["C", 0.0, 0.8333, 0.1153], ["C", 0.0, 0.3333, 0.1153], ["Si", 0.1667, 0.6667, 0.1537], ["Si", 0.3333, 0.0, 0.1537], ["Si", 0.1667, 0.1667, 0.1537], ["Si", 0.3333, 0.5, 0.1537], ["Si", 0.5, 0.8333, 0.1537], ["Si", 0.5, 0.3333, 0.1537], ["Si", 0.6667, 0.6667, 0.1537], ["Si", 0.8333, 0.0, 0.1537], ["Si", 0.6667, 0.1667, 0.1537], ["Si", 0.8333, 0.5, 0.1537], ["Si", 0.0, 0.8333, 0.1537], ["Si", 0.0, 0.3333, 0.1537], ["C", 1.0, 0.5, 0.1664], ["C", 0.1667, 0.8333, 0.1664], ["C", 0.0, 0.0, 0.1664], ["C", 0.1667, 0.3333, 0.1664], ["C", 0.3333, 0.6667, 0.1664], ["C", 0.3333, 0.1667, 0.1664], ["C", 0.5, 0.5, 0.1664], ["C", 0.6667, 0.8333, 0.1664], ["C", 0.5, 1.0, 0.1664], ["C", 0.6667, 0.3333, 0.1664], ["C", 0.8333, 0.6667, 0.1664], ["C", 0.8333, 0.1667, 0.1664], ["Si", 1.0, 0.5, 0.205], ["Si", 0.1667, 0.8333, 0.205], ["Si", 0.0, 0.0, 0.205], ["Si", 0.1667, 0.3333, 0.205], ["Si", 0.3333, 0.6667, 0.205], ["Si", 0.3333, 0.1667, 0.205], ["Si", 0.5, 0.5, 0.205], ["Si", 0.6667, 0.8333, 0.205], ["Si", 0.5, 1.0, 0.205], ["Si", 0.6667, 0.3333, 0.205], ["Si", 0.8333, 0.6667, 0.205], ["Si", 0.8333, 0.1667, 0.205], ["C", 0.1667, 0.6667, 0.2178], ["C", 0.3333, 0.0, 0.2178], ["C", 0.1667, 0.1667, 0.2178], ["C", 0.3333, 0.5, 0.2178], ["C", 0.5, 0.8333, 0.2178], ["C", 0.5, 0.3333, 0.2178], ["C", 0.6667, 0.6667, 0.2178], ["C", 0.8333, 0.0, 0.2178], ["C", 0.6667, 0.1667, 0.2178], ["C", 0.8333, 0.5, 0.2178], ["C", 0.0, 0.8333, 0.2178], ["C", 0.0, 0.3333, 0.2178], ["H", 0.1667, 0.6667, 0.2396], ["H", 0.3333, 0.0, 0.2396], ["H", 0.1667, 0.1667, 0.2396], ["H", 0.3333, 0.5, 0.2396], ["H", 0.5, 0.8333, 0.2396], ["H", 0.5, 0.3333, 0.2396], ["H", 0.6667, 0.6667, 0.2396], ["H", 0.8333, 0.0, 0.2396], ["H", 0.6667, 0.1667, 0.2396], ["H", 0.8333, 0.5, 0.2396], ["H", 0.0, 0.8333, 0.2396], ["H", 0.0, 0.3333, 0.2396], ["O", 0.3539, 0.1619, 0.9675], ["O", 0.1402, 0.6879, 0.9217], ["Si", 0.1515, 0.2542, 0.793], ["Ba", 0.1173, 0.8642, 0.7314], ["Si", 0.0965, 0.6529, 0.6706], ["Si", 0.6715, 0.4988, 0.6038], ["O", 0.4398, 0.5966, 0.6739], ["O", 0.0137, 0.5151, 0.5916], ["Ba", 0.801, 0.4504, 0.9271], ["Ba", 0.5909, 0.8249, 0.727], ["Si", 0.0121, 0.1579, 0.604], ["O", 0.9413, 0.5089, 0.6765], ["O", 0.3083, 0.6749, 0.9654], ["O", 0.4956, 0.8021, 0.8823], ["O", 0.525, 0.4948, 0.5915], ["O", 0.7598, 0.33, 0.8289], ["O", 0.8364, 0.6671, 0.9638], ["O", 0.2987, 0.6519, 0.5941], ["O", 0.1124, 0.3087, 0.7643], ["Ba", 0.4652, 0.0824, 0.683], ["Ba", 0.2965, 0.2829, 0.851], ["O", 0.5496, 0.1395, 0.7824], ["O", 0.6736, 0.3559, 0.5905], ["Ba", 0.9003, 0.0608, 0.6824], ["Ba", 0.2977, 0.594, 0.7792], ["Ba", 0.9725, 0.3873, 0.7244], ["O", 0.8705, 0.169, 0.5922], ["O", 0.4911, 0.4943, 0.9649], ["O", 0.4396, 0.8763, 0.7635], ["O", 0.8278, 0.1477, 0.967], ["O", 0.509, 0.1858, 0.9236], ["O", 0.3572, 0.5791, 0.7259], ["Ba", 0.4654, 0.9297, 0.819], ["Si", 0.8293, 0.0059, 0.9548], ["Ba", 0.5432, 0.6852, 0.9283], ["O", 0.1541, 0.2967, 0.5899], ["O", 0.6538, 0.0908, 0.7358], ["O", 0.6692, 0.7311, 0.7723], ["Ba", 0.8253, 0.3172, 0.6367], ["Ba", 0.9827, 0.8491, 0.9203], ["O", 0.4979, 0.0196, 0.967], ["O", 0.6853, 0.863, 0.9681], ["O", 0.8624, 0.4233, 0.7726], ["O", 0.1899, 0.8678, 0.5904], ["O", 0.5337, 0.1337, 0.8585], ["Si", 0.3345, 0.0128, 0.6042], ["Si", 0.7018, 0.5921, 0.8684], ["O", 0.7923, 0.3231, 0.8813], ["O", 0.1069, 0.3281, 0.8187], ["Ba", 0.5713, 0.8265, 0.6379], ["O", 0.3587, 0.5075, 0.8837], ["O", 0.1902, 0.074, 0.8936], ["O", 0.6992, 0.0851, 0.6643], ["Si", 0.7566, 0.6791, 0.7526], ["Si", 0.4438, 0.6535, 0.8644], ["O", 0.2253, 0.6427, 0.6869], ["Ba", 0.2874, 0.2954, 0.9275], ["O", 0.8913, 0.6853, 0.7721], ["O", 0.6095, 0.4125, 0.8609], ["O", 0.1291, 0.4359, 0.6314], ["Si", 0.1617, 0.6754, 0.9534], ["Si", 0.3017, 0.5428, 0.6943], ["Si", 0.1501, 0.5684, 0.614], ["O", 0.0578, 0.0802, 0.7966], ["Ba", 0.3229, 0.3424, 0.6454], ["O", 0.7829, 0.828, 0.662], ["O", 0.3292, 0.3239, 0.7951], ["O", 0.3377, 0.1541, 0.5894], ["Si", 0.6746, 0.2973, 0.8576], ["Si", 0.5005, 0.1649, 0.9553], ["O", 0.0217, 0.5278, 0.9666], ["O", 0.6709, 0.8328, 0.5918], ["O", 0.6813, 0.4913, 0.6354], ["O", 0.857, 0.6702, 0.8539], ["Ba", 0.3651, 0.3234, 0.7318], ["O", 0.6496, 0.5157, 0.7418], ["O", 0.1583, 0.3256, 0.9653], ["O", 0.0228, 0.1338, 0.6354], ["O", 0.3538, 0.6524, 0.8379], ["O", 0.9732, 0.0011, 0.9667], ["O", 0.3885, 0.0686, 0.7359], ["O", 0.5975, 0.6522, 0.8551], ["Ba", 0.6975, 0.5737, 0.6858], ["O", 0.4752, 0.0032, 0.592], ["O", 0.083, 0.6442, 0.8013], ["O", 0.0031, 0.0137, 0.5893], ["Ba", 0.6153, 0.3941, 0.7932], ["O", 0.1837, 0.3696, 0.6929], ["Si", 0.9811, 0.5921, 0.7747], ["Ba", 0.3514, 0.963, 0.8951], ["Ba", 0.8462, 0.8435, 0.8149], ["O", 0.4564, 0.3042, 0.6857], ["O", 0.8142, 0.6435, 0.5905], ["Ba", 0.8279, 0.1816, 0.7908], ["O", 0.1327, 0.6758, 0.6364], ["O", 0.1673, 0.8201, 0.9674], ["O", 0.6441, 0.3061, 0.9685], ["O", 0.7173, 0.9855, 0.8276], ["O", 0.3229, 0.0245, 0.6357], ["O", 0.0977, 0.7987, 0.6799], ["O", 0.8326, 0.7918, 0.7274], ["Ba", 0.9851, 0.8395, 0.6325], ["Ba", 0.0372, 0.5077, 0.8448], ["O", 0.0852, 0.6306, 0.748], ["Si", 0.5067, 0.0476, 0.754], ["Ba", 0.7461, 0.048, 0.8755], ["O", 0.7156, 0.6146, 0.9012], ["O", 0.8189, 0.9785, 0.9229]]}, "definitions": "The barrier for holes is the channel's valence edge less the insulator's, and that for electrons is the insulator's conduction edge less the channel's. By our own rule, the glass's valence edge passes over one filled level for every 20 anions, which in oxides usually puts it 0.2 to 0.7 eV under the highest, and with nitrogen can put it further. Its conduction edge passes over up to as many empty levels that are spread over fewer than ten atoms.", "run_times": ["r²SCAN and HSE06 on the channel's crystal (8 atoms): 8 s on 16 vCPUs (Intel Xeon).", "melt, quench and vibrations of the glass with PET-MAD, 6 runs (101 atoms): 2,441 to 2,555 s each on 4 vCPUs (AMD EPYC).", "r²SCAN relaxation of the glass in the DFT code, 6 runs (101 atoms): 226 to 687 s each on 16 vCPUs (AMD EPYC, Intel Xeon).", "levels of the glass in the DFT code, once with HSE06 and twice with dielectric-dependent PBE0, 6 runs (101 atoms): 217 to 261 s each on 16 vCPUs (AMD EPYC).", "melt and quench of the insulator on the channel with PET-MAD, 10 runs (276 atoms): 920 to 2,690 s each on 16 vCPUs (AMD EPYC, Intel Xeon).", "r²SCAN relaxation of the stack in the DFT code, 10 runs (372 atoms): 213 to 1,163 s each on 16 vCPUs (AMD EPYC, Intel Xeon)."]}